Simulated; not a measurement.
{"formula": "Ni5GeSe2", "space_group": "I4/mmm", "property": "altermagnetism and spin splitting", "method": {"name": "r²SCAN+rVV10", "program": "dft", "known_error": "Its classing of a given order agreed with a second analysis for all 137 antiferromagnets in our tests, so it is as sure as the calculated order and structure."}, "caution": "The crystal's structure or ground state is in some doubt; see the notes after the results.", "structure": {"cell": {"a": 3.576, "c": 17.91}, "sites": [["Ni", "2a", 0, 0, 0], ["Ni", "8g", 0, 0.5, 0.0963], ["Ge", "2b", 0, 0, 0.5], ["Se", "4e", 0, 0, 0.1785]], "relaxed_in": "r²SCAN+rVV10", "starting_structure": "a calculated one from the Open Quantum Materials Database"}, "values": {"is_altermagnet": false, "largest_spin_moment_within_a_sphere_μB": 0.27}, "ground_state": {"method": "r²SCAN+rVV10", "program": "dft", "energy_above_hull_meV_per_atom": 0, "magnetic_order": "antiferromagnetic"}, "notes_on_the_results": {"notes": ["In the calculated order, spins are parallel out to 2.53 Å, and opposed in all of the Ni2–Ni2 pairs at 3.45 Å and in none at 3.58 Å. An element's sites are numbered as they come in the structure. The real crystal's pattern can be another.", "It isn't an altermagnet, since an inversion takes one spin's atoms to the other's, which makes the two spins' bands the same at every k-point. None of the orders that were searched is one.", "The remaining notes are on the crystal's structure and ground state.", "DFT often gives a metal weak moments that the real one lacks, so this one's may not be real."]}}